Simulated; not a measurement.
{"material": "amorphous Si₅₅Al₄₅ oxynitride with 39% N", "family": "silicate glasses and oxynitrides", "design": {"base": "Si", "second": "Al", "second_percent": 45, "third": null, "third_percent": 0, "fourth": null, "fourth_percent": 0, "nitrogen": 39}, "nominal_atomic_percent": {"Al": 18.11, "N": 23.31, "O": 36.46, "Si": 22.13}, "method": "One cell of this glass, which learned potentials quenched from the melt and DFT then relaxed. One cell's values scatter about the glass's. Springs kept the hot anions from pairing. So fast a quench leaves more disorder than a real glass has, and the composition may really crystallise or unmix. VASP then calculated the cells in r²SCAN+rVV10 at one k-point, without spin. A cell counts as relaxed if no force is over 0.15 eV/Å. A learned potential proposes how the ions follow a strain or a field, and directions in which it slides are pinned. That can leave one cell's modulus a fifth too high. The moduli are Voigt's averages, an upper bound. Neighbours are counted within 1.32 times the cation's usual distance to its three nearest anions, and their means are over the cations. The mean bond length averages each kind of bond's median. The formation energy is from the elements' crystals and molecules, whose runs had their own cutoff and k-meshes, with no correction. The electrons' responses are plain r²SCAN's. The spectrum is of independent electrons on a finer mesh, with the empty bands raised by HSE06's shift. Tauc's line is fitted where α is 30,000 to 200,000 per cm, and no gap is given where it ends well below the cells' lowest transitions. The index is at 633 nm, from ε∞ in a finite field, with that spectrum's dispersion.", "check_against_measurements": {"summary": "Against measurements on dense films and bulk glasses of oxides and oxynitrides, this method's mean error, and its root-mean-square error in a change, were: density 1% low and 5% (45 cases); Young's modulus 18% low and 21% (29 cases); index 1% high and 3% (34 cases); dielectric constant κ 3% low and 37% (76 cases); Tauc gap 13% low and 23% (31 cases, and 1 with no value). Over amorphous materials of all sorts, they were 1% high and 2% for 50 bond lengths, and 1% high and 13% for 53 coordination numbers. No formation energy or thermal conductivity was compared.", "properties": {"density": {"bar": "met", "least_change_taken_as_resolved": "12%"}, "Young's modulus": {"bar": "missed, with an error in a change of 21% (23% among films), against a bar of 11% and 64% for predicting no change", "least_change_taken_as_resolved": "26%"}, "refractive index": {"bar": "missed, with an error in a change of 4.1% among films, against a bar of 3.5% and 19% for predicting no change", "least_change_taken_as_resolved": "7%"}, "dielectric constant κ": {"bar": "missed, with an error in a change of 37% (45% among films), against a bar of 15% and 90% for predicting no change", "least_change_taken_as_resolved": "45%"}, "Tauc gap": {"bar": "missed, with an error in a change of 23%, against a bar of 9% and 39% for predicting no change", "least_change_taken_as_resolved": "26%"}, "mean bond length": {"bar": "missed, with an error in a change of 2.7% among films, against a bar of 2% and 22% for predicting no change", "least_change_taken_as_resolved": "4%"}, "mean coordination number": {"bar": "missed, with an error in a change of 13% (15% among films), against a bar of 10% and 69% for predicting no change", "least_change_taken_as_resolved": "17%"}}}, "atoms_in_the_cell": {"Al": 18, "N": 24, "O": 37, "Si": 23}, "density_g_per_cm3": 2.859, "youngs_modulus_gpa": 161.203, "mean_coordination": 4.073, "mean_bond_length_angstrom": 1.747, "formation_energy_ev_per_atom": -2.235, "static_dielectric_constant": 6.982, "refractive_index": 1.768, "tauc_gap_ev": 4.856, "bulk_modulus_gpa": 123.277, "shear_modulus_gpa": 62.869, "electronic_dielectric_constant": 3.063, "hse06_gap_between_levels_at_gamma_ev": 4.308, "failures": [], "structure_from_the_learned_potential": {"cubic_cell_side_angstrom": 10.624, "positions_angstrom": {"Al": [[7.44, 2.89, 4.821], [3.674, 6.985, 9.266], [4.227, 9.123, 1.975], [1.227, 8.013, 9.55], [8.913, 4.015, 2.017], [4.54, 1.945, 3.639], [8.549, 10.003, 1.254], [8.725, 6.709, 9.719], [5.798, 8.199, 3.619], [0.84, 5.605, 10.62], [3.286, 9.107, 5.324], [8.574, 7.123, 2.156], [9.598, 1.253, 3.391], [5.929, 3.56, 2.101], [10.218, 4.898, 7.709], [0.651, 9.543, 7.003], [10.573, 0.639, 9.473], [3.89, 1.944, 0.45]], "N": [[5.038, 8.037, 5.366], [8.075, 0.594, 2.588], [2.224, 7.479, 5.34], [2.988, 0.999, 3.944], [5.307, 1.751, 1.881], [6.285, 6.407, 7.175], [5.36, 6.877, 9.873], [9.496, 8.656, 1.885], [3.584, 6.57, 7.476], [7.71, 6.832, 0.611], [0.947, 2.336, 5.849], [2.0, 10.225, 6.048], [8.681, 5.691, 8.198], [2.275, 2.06, 1.524], [7.536, 9.062, 6.157], [5.838, 2.039, 4.989], [7.802, 4.522, 5.635], [0.485, 0.147, 2.942], [0.195, 2.182, 10.343], [8.934, 5.568, 2.978], [1.118, 5.236, 6.753], [2.84, 10.06, 1.378], [9.6, 3.068, 7.868], [6.749, 10.25, 0.504]], "O": [[10.509, 0.613, 7.621], [4.775, 3.073, 10.03], [1.049, 7.908, 2.921], [3.096, 8.678, 9.656], [7.728, 8.072, 8.845], [3.446, 8.627, 3.505], [9.075, 0.085, 10.269], [8.88, 3.96, 0.209], [3.056, 6.073, 3.056], [9.804, 9.152, 4.559], [5.559, 1.661, 7.826], [5.574, 9.907, 2.914], [4.628, 5.406, 5.141], [7.521, 7.909, 3.692], [7.156, 2.016, 9.787], [9.038, 1.801, 5.24], [9.76, 8.907, 7.588], [5.291, 7.602, 1.929], [3.477, 1.943, 6.343], [0.273, 4.612, 9.328], [7.481, 3.319, 2.977], [4.902, 10.423, 6.063], [10.32, 4.402, 4.795], [0.93, 4.449, 1.245], [4.482, 3.74, 3.196], [3.421, 0.796, 9.791], [1.298, 7.899, 7.761], [10.167, 2.687, 2.388], [5.788, 5.063, 1.318], [2.212, 6.508, 10.097], [2.374, 4.103, 4.563], [1.068, 9.897, 9.789], [5.506, 8.803, 7.945], [7.592, 10.573, 8.285], [10.437, 7.078, 10.188], [6.527, 3.996, 8.118], [9.144, 6.822, 5.409]], "Si": [[8.231, 9.209, 7.712], [6.079, 6.535, 0.753], [5.842, 9.136, 6.386], [6.477, 0.461, 2.002], [5.02, 1.47, 6.336], [6.204, 7.434, 8.541], [7.475, 0.441, 9.837], [0.806, 2.82, 1.208], [2.1, 0.638, 2.494], [2.334, 7.376, 3.7], [2.005, 6.686, 6.802], [1.091, 4.042, 5.522], [7.407, 5.084, 7.249], [2.256, 1.211, 5.529], [9.825, 3.352, 9.613], [10.581, 9.137, 3.045], [10.091, 1.971, 6.669], [4.824, 6.513, 6.309], [8.991, 5.352, 4.656], [3.641, 4.868, 3.983], [8.514, 8.246, 4.987], [5.939, 2.769, 8.955], [2.701, 10.115, 10.307]]}}, "structure_relaxed_by_dft": {"cubic_cell_side_angstrom": 10.616, "positions_angstrom": {"Al": [[7.435, 2.886, 4.818], [3.668, 6.97, 9.255], [4.22, 9.114, 1.97], [1.23, 8.003, 9.545], [8.908, 4.006, 2.023], [4.535, 1.95, 3.644], [8.541, 9.995, 1.245], [8.721, 6.719, 9.71], [5.786, 8.201, 3.617], [0.835, 5.603, 0.003], [3.269, 9.086, 5.318], [8.564, 7.117, 2.155], [9.59, 1.243, 3.388], [5.925, 3.558, 2.096], [10.202, 4.889, 7.712], [0.66, 9.534, 7.018], [10.565, 0.636, 9.462], [3.883, 1.956, 0.452]], "N": [[5.026, 8.046, 5.366], [8.068, 0.584, 2.589], [2.217, 7.453, 5.325], [2.986, 0.997, 3.94], [5.304, 1.754, 1.881], [6.283, 6.416, 7.16], [5.355, 6.869, 9.862], [9.486, 8.647, 1.871], [3.578, 6.552, 7.462], [7.706, 6.828, 0.606], [0.948, 2.324, 5.845], [2.002, 10.207, 6.049], [8.675, 5.702, 8.188], [2.28, 2.061, 1.521], [7.536, 9.056, 6.147], [5.83, 2.055, 4.989], [7.803, 4.518, 5.634], [0.487, 0.148, 2.939], [0.198, 2.172, 10.342], [8.941, 5.566, 2.976], [1.113, 5.22, 6.763], [2.831, 10.048, 1.372], [9.597, 3.057, 7.871], [6.743, 10.238, 0.505]], "O": [[10.504, 0.608, 7.616], [4.776, 3.088, 10.032], [1.042, 7.896, 2.902], [3.1, 8.662, 9.66], [7.721, 8.075, 8.844], [3.442, 8.612, 3.5], [9.068, 0.075, 10.246], [8.863, 3.941, 0.226], [3.045, 6.063, 3.028], [9.803, 9.139, 4.547], [5.553, 1.675, 7.831], [5.568, 9.902, 2.917], [4.639, 5.423, 5.11], [7.508, 7.894, 3.689], [7.158, 2.018, 9.78], [9.034, 1.795, 5.234], [9.757, 8.898, 7.585], [5.289, 7.603, 1.924], [3.474, 1.951, 6.339], [0.256, 4.609, 9.335], [7.474, 3.318, 2.978], [4.916, 10.436, 6.059], [10.311, 4.389, 4.806], [0.926, 4.447, 1.252], [4.47, 3.735, 3.183], [3.429, 0.801, 9.785], [1.304, 7.891, 7.756], [10.161, 2.68, 2.395], [5.782, 5.067, 1.328], [2.209, 6.49, 10.084], [2.379, 4.11, 4.576], [1.074, 9.888, 9.762], [5.496, 8.802, 7.939], [7.576, 10.568, 8.271], [10.429, 7.078, 10.18], [6.529, 4.008, 8.119], [9.142, 6.815, 5.406]], "Si": [[8.227, 9.206, 7.703], [6.075, 6.534, 0.748], [5.839, 9.145, 6.384], [6.472, 0.463, 2.005], [5.022, 1.485, 6.337], [6.199, 7.435, 8.535], [7.46, 0.436, 9.828], [0.809, 2.817, 1.216], [2.1, 0.639, 2.491], [2.323, 7.364, 3.684], [1.999, 6.67, 6.792], [1.093, 4.029, 5.53], [7.405, 5.094, 7.238], [2.26, 1.198, 5.529], [9.812, 3.337, 9.62], [10.571, 9.133, 3.027], [10.084, 1.966, 6.664], [4.819, 6.515, 6.3], [8.987, 5.346, 4.651], [3.637, 4.869, 3.968], [8.511, 8.238, 4.98], [5.939, 2.783, 8.956], [2.706, 10.108, 10.295]]}}, "run_times": ["melt and quench on the learned potential PET-MAD-S 1.6 (with VASP's single points, to correct its pressure), 6 runs (97 to 102 atoms): 5,670 to 10,166 s each on 4 vCPUs (AMD EPYC).", "r²SCAN+rVV10 relaxation in VASP, 6 runs (97 to 102 atoms): 201 to 399 s each on 16 vCPUs (AMD EPYC, Intel Xeon).", "r²SCAN response to a field in VASP, 4 runs (97 to 102 atoms): 552 to 905 s each on 16 vCPUs (AMD EPYC, Intel Xeon).", "r²SCAN+rVV10 force constants in VASP, 4 runs (97 to 102 atoms): 306 to 610 s each on 16 vCPUs (AMD EPYC, Intel Xeon).", "r²SCAN+rVV10 elastic constants in VASP, 6 runs (97 to 102 atoms): 449 to 1,187 s each on 16 vCPUs (AMD EPYC, Intel Xeon).", "HSE06 levels in VASP, 4 runs (97 to 102 atoms): 98 to 131 s each on 16 vCPUs (AMD EPYC).", "r²SCAN optical spectrum in VASP, 4 runs (97 to 102 atoms): 373 to 731 s each on 16 vCPUs (AMD EPYC)."]}